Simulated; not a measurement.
{"series": "Crystals in P-3m1 with 2 Al, 2 Si and 1 X in the primitive cell: Hall coefficients", "what_changes": "the element X, and at times its site or the structure's type", "about": "These values are gathered from the members' own records, and the series may have further members that aren't given here. A pair of members is compared in the methods that have both. The methods disagree on it if two put it in opposite orders, each by more than any stated margin, and it's otherwise too close to tell if one is within that margin. Signs are counted likewise. A percentage is null where the mean size is within the margin. Agreement between methods doesn't show that they're right.", "quantities": [{"quantity": "the mean weak-field Hall coefficient at 295 K, for equal mean free paths, in 1e-10 m³/C", "methods_and_checks": ["Plane-wave PAW DFT, on perfect crystals at zero pressure, some of which may really be disordered, or stable only at another pressure or temperature. The main method is r²SCAN. Every method takes the main one's 0 K lattice. The transport is semiclassical, and the scattering isn't calculated: all states are assumed to have equal paths. The mean is a third of the Hall tensor's trace, and is negative for electrons. Our Hall coefficients missed their lab check, which was fixed beforehand for equal paths. In 15 nonmagnetic compounds at room temperature, two of them silicides and none an aluminide, the main method's differed from the measured ones by a median 59%, with one sign wrong, and 5 of 14 elements' signs were wrong too. For equal times the compounds' differed by 57%, with no sign wrong. With the phonons' own scattering they differed by 39%, with no sign wrong, in the 14 that gave a value. Most of the measurements are of films or were read off figures, and three doubtful ones were left out. Other studies of three of our worst misses, which we looked for only afterwards, differ from those used by up to tenfold and lie nearer to ours, so these figures may overstate our errors up to twofold."], "members": [{"member": "MgAl2Si2 (P-3m1)", "note": "In r²SCAN its bands' parts of the mean Hall coefficient for equal paths nearly cancel, so unequal scattering could change even its sign.", "r²SCAN": -13.6, "PBEsol": -8.72, "LAK": 4.46, "HSE06": -23.1}, {"member": "CaAl2Si2 (P-3m1)", "note": "In LAK and HSE06 its Fermi surface is small, so a slight shift of its bands or slight doping could change these values greatly. For a field along at least one axis, the Hall coefficient's sign depends on the scattering. At 0 K, finer settings move r²SCAN's Hall tensor for equal times by over 5% of its largest component. In r²SCAN its bands' parts of the mean Hall coefficient for equal paths nearly cancel, so unequal scattering could change even its sign. In r²SCAN its ρλ differs 2.2-fold between directions, so a polycrystal's Hall coefficient can lie far from this mean.", "r²SCAN": -11.4, "PBEsol": 0.945, "LAK": -63.7, "HSE06": -58.3}, {"member": "SrAl2Si2 (P-3m1)", "note": "In LAK and HSE06 its Fermi surface is small, so a slight shift of its bands or slight doping could change these values greatly. The mean Hall coefficient's sign depends on the scattering: r²SCAN's for equal paths is the opposite of that for equal times, and so may be wrong. In r²SCAN its bands' parts of the mean Hall coefficient for equal paths nearly cancel, so unequal scattering could change even its sign. In r²SCAN its ρλ differs 2.8-fold between directions, so a polycrystal's Hall coefficient can lie far from this mean. In LAK the Hall tensor's terms change sharply with energy, which our row of energies may not resolve, so at 295 K it may be 10% off or more.", "r²SCAN": -34.1, "PBEsol": -5.97, "LAK": -29.7, "HSE06": -87.7, "r²SCAN with spin–orbit coupling": -34.4}, {"member": "YAl2Si2 (P-3m1)", "note": "In r²SCAN its ρλ differs 8.3-fold between directions, so a polycrystal's Hall coefficient can lie far from this mean.", "r²SCAN": -5.94, "PBEsol": -5.5, "LAK": -5.86, "HSE06": -6.37, "r²SCAN with spin–orbit coupling": -5.95}], "agreement": {"margin": 0.05, "all methods": {"on_each_member's_sign": {"agree": 2, "disagree": 2}, "on_each_pair's_order": {"agree": 1, "disagree": 5}}, "PBEsol against r²SCAN": {"on_each_member's_sign": {"agree": 3, "disagree": 1}, "on_each_pair's_order": {"agree": 4, "disagree": 2}, "mean_difference": 11.4, "mean_absolute_difference_as_percent_of_the_mean_size": 70.4, "mean_absolute_difference_in_changes_between_members_as_percent_of_their_mean_size": 104.4}, "LAK against r²SCAN": {"on_each_member's_sign": {"agree": 3, "disagree": 1}, "on_each_pair's_order": {"agree": 3, "disagree": 3}, "mean_difference": -7.44, "mean_absolute_difference_as_percent_of_the_mean_size": 115.1, "mean_absolute_difference_in_changes_between_members_as_percent_of_their_mean_size": 248.5}, "HSE06 against r²SCAN": {"on_each_member's_sign": {"agree": 4, "disagree": 0}, "on_each_pair's_order": {"agree": 5, "disagree": 1}, "mean_difference": -27.6, "mean_absolute_difference_as_percent_of_the_mean_size": 169.8, "mean_absolute_difference_in_changes_between_members_as_percent_of_their_mean_size": 227.2}, "r²SCAN with spin–orbit coupling against r²SCAN": {"on_each_member's_sign": {"agree": 2, "disagree": 0}, "on_each_pair's_order": {"agree": 1, "disagree": 0}, "mean_difference": -0.155, "mean_absolute_difference_as_percent_of_the_mean_size": 0.8, "mean_absolute_difference_in_changes_between_members_as_percent_of_their_mean_size": 1.0}}}, {"quantity": "the mean weak-field Hall coefficient at 295 K, for equal relaxation times, in 1e-10 m³/C", "methods_and_checks": ["Plane-wave PAW DFT, on perfect crystals at zero pressure, some of which may really be disordered, or stable only at another pressure or temperature. The main method is r²SCAN. Every method takes the main one's 0 K lattice. The transport is semiclassical, and the scattering isn't calculated: all states are assumed to have equal times. The mean is a third of the Hall tensor's trace, and is negative for electrons. Our Hall coefficients missed their lab check, which was fixed beforehand for equal paths. In 15 nonmagnetic compounds at room temperature, two of them silicides and none an aluminide, the main method's differed from the measured ones by a median 59%, with one sign wrong, and 5 of 14 elements' signs were wrong too. For equal times the compounds' differed by 57%, with no sign wrong. With the phonons' own scattering they differed by 39%, with no sign wrong, in the 14 that gave a value. Most of the measurements are of films or were read off figures, and three doubtful ones were left out. Other studies of three of our worst misses, which we looked for only afterwards, differ from those used by up to tenfold and lie nearer to ours, so these figures may overstate our errors up to twofold."], "members": [{"member": "MgAl2Si2 (P-3m1)", "note": "In r²SCAN its bands' parts of the mean Hall coefficient for equal paths nearly cancel, so unequal scattering could change even its sign.", "r²SCAN": -26.1, "PBEsol": -11.2, "LAK": -90.1, "HSE06": -44.2}, {"member": "CaAl2Si2 (P-3m1)", "note": "In LAK and HSE06 its Fermi surface is small, so a slight shift of its bands or slight doping could change these values greatly. For a field along at least one axis, the Hall coefficient's sign depends on the scattering. At 0 K, finer settings move r²SCAN's Hall tensor for equal times by over 5% of its largest component. In r²SCAN its bands' parts of the mean Hall coefficient for equal paths nearly cancel, so unequal scattering could change even its sign. In r²SCAN its ρλ differs 2.2-fold between directions, so a polycrystal's Hall coefficient can lie far from this mean.", "r²SCAN": -0.25, "PBEsol": -0.916, "LAK": 165.0, "HSE06": 39.5}, {"member": "SrAl2Si2 (P-3m1)", "note": "In LAK and HSE06 its Fermi surface is small, so a slight shift of its bands or slight doping could change these values greatly. The mean Hall coefficient's sign depends on the scattering: r²SCAN's for equal paths is the opposite of that for equal times, and so may be wrong. In r²SCAN its bands' parts of the mean Hall coefficient for equal paths nearly cancel, so unequal scattering could change even its sign. In r²SCAN its ρλ differs 2.8-fold between directions, so a polycrystal's Hall coefficient can lie far from this mean. In LAK the Hall tensor's terms change sharply with energy, which our row of energies may not resolve, so at 295 K it may be 10% off or more.", "r²SCAN": 0.255, "PBEsol": -9.17, "LAK": 327.0, "HSE06": 70.4, "r²SCAN with spin–orbit coupling": -2.69}, {"member": "YAl2Si2 (P-3m1)", "note": "In r²SCAN its ρλ differs 8.3-fold between directions, so a polycrystal's Hall coefficient can lie far from this mean.", "r²SCAN": -1.83, "PBEsol": -1.84, "LAK": -1.32, "HSE06": -2.21, "r²SCAN with spin–orbit coupling": -1.84}], "agreement": {"margin": 0.05, "all methods": {"on_each_member's_sign": {"agree": 2, "disagree": 2}, "on_each_pair's_order": {"agree": 4, "disagree": 2}}, "PBEsol against r²SCAN": {"on_each_member's_sign": {"agree": 3, "disagree": 1}, "on_each_pair's_order": {"agree": 4, "disagree": 2}, "mean_difference": 1.2, "mean_absolute_difference_as_percent_of_the_mean_size": 87.9, "mean_absolute_difference_in_changes_between_members_as_percent_of_their_mean_size": 91.3}, "LAK against r²SCAN": {"on_each_member's_sign": {"agree": 3, "disagree": 1}, "on_each_pair's_order": {"agree": 6, "disagree": 0}, "mean_difference": 107.0, "mean_absolute_difference_as_percent_of_the_mean_size": 1957.1, "mean_absolute_difference_in_changes_between_members_as_percent_of_their_mean_size": 1657.9}, "HSE06 against r²SCAN": {"on_each_member's_sign": {"agree": 3, "disagree": 1}, "on_each_pair's_order": {"agree": 6, "disagree": 0}, "mean_difference": 22.9, "mean_absolute_difference_as_percent_of_the_mean_size": 451.5, "mean_absolute_difference_in_changes_between_members_as_percent_of_their_mean_size": 378.0}, "r²SCAN with spin–orbit coupling against r²SCAN": {"on_each_member's_sign": {"agree": 1, "disagree": 1}, "on_each_pair's_order": {"agree": 0, "disagree": 1}, "mean_difference": -1.48, "mean_absolute_difference_as_percent_of_the_mean_size": 141.7, "mean_absolute_difference_in_changes_between_members_as_percent_of_their_mean_size": 140.8}}}, {"quantity": "the transverse magnetoresistance at 295 K, in 10 T and for a path of 10 nm, in %", "methods_and_checks": ["Plane-wave PAW DFT, on perfect crystals at zero pressure, some of which may really be disordered, or stable only at another pressure or temperature. The main method is r²SCAN. Every method takes the main one's 0 K lattice. The transport is semiclassical, and the scattering isn't calculated: all states are assumed to have equal paths. It's a mean over three axes at right angles, and has no lab check."], "members": [{"member": "MgAl2Si2 (P-3m1)", "r²SCAN": 3.0, "PBEsol": 2.0, "LAK": 4.2, "HSE06": 3.6}, {"member": "CaAl2Si2 (P-3m1)", "note": "In LAK and HSE06 its Fermi surface is small, so a slight shift of its bands or slight doping could change these values greatly.", "r²SCAN": 3.7, "PBEsol": 2.6, "LAK": 6.7, "HSE06": 5.2}, {"member": "SrAl2Si2 (P-3m1)", "note": "In LAK and HSE06 its Fermi surface is small, so a slight shift of its bands or slight doping could change these values greatly.", "r²SCAN": 3.4, "PBEsol": 2.4, "LAK": 8.5, "HSE06": 6.2, "r²SCAN with spin–orbit coupling": 3.3}, {"member": "YAl2Si2 (P-3m1)", "r²SCAN": 0.73, "PBEsol": 0.81, "LAK": 0.67, "HSE06": 0.78, "r²SCAN with spin–orbit coupling": 0.73}], "agreement": {"margin": 0.01, "all methods": {"on_each_member's_sign": {"agree": 4, "disagree": 0}, "on_each_pair's_order": {"agree": 5, "disagree": 1}}, "PBEsol against r²SCAN": {"on_each_member's_sign": {"agree": 4, "disagree": 0}, "on_each_pair's_order": {"agree": 6, "disagree": 0}, "mean_difference": -0.755, "mean_absolute_difference_as_percent_of_the_mean_size": 29.4, "mean_absolute_difference_in_changes_between_members_as_percent_of_their_mean_size": 38.0}, "LAK against r²SCAN": {"on_each_member's_sign": {"agree": 4, "disagree": 0}, "on_each_pair's_order": {"agree": 5, "disagree": 1}, "mean_difference": 2.31, "mean_absolute_difference_as_percent_of_the_mean_size": 86.4, "mean_absolute_difference_in_changes_between_members_as_percent_of_their_mean_size": 185.6}, "HSE06 against r²SCAN": {"on_each_member's_sign": {"agree": 4, "disagree": 0}, "on_each_pair's_order": {"agree": 5, "disagree": 1}, "mean_difference": 1.24, "mean_absolute_difference_as_percent_of_the_mean_size": 45.7, "mean_absolute_difference_in_changes_between_members_as_percent_of_their_mean_size": 98.3}, "r²SCAN with spin–orbit coupling against r²SCAN": {"on_each_member's_sign": {"agree": 2, "disagree": 0}, "on_each_pair's_order": {"agree": 1, "disagree": 0}, "mean_difference": -0.05, "mean_absolute_difference_as_percent_of_the_mean_size": 2.4, "mean_absolute_difference_in_changes_between_members_as_percent_of_their_mean_size": 3.7}}}]}